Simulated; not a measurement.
{"formula": "Bi2Te3", "space_group": "R-3m", "property": "a dopant's or impurity's charge states, levels and formation energy", "of": {"defect": "interstitial N"}, "series": ["Guests between the atoms in Bi2Te3 (R-3m)", "N between the atoms in different crystals"], "results": {"r²SCAN+rVV10": {"method": {"name": "r²SCAN+rVV10 supercell at one k-point, searched from several starting structures in PBEsol, corrected for its size, and set against HSE06's band edges, with the energies of the states that are stable or nearly so from a larger supercell of 95 atoms at four k-points", "program": "VASP 6.6.1 for the supercells and the alignment of the band edges, and our DFT code for the host's permittivities, gap in HSE06 and competing phases, with our own scripts for the search, the relaxations and the size correction", "known_error": "As it's run here, against 10 measured levels of interstitials (all in Si or Ge), this method was 0.08 eV off on average, or 7% of the gap (18% at worst), where guessing mid-gap is 27% off. Any that it didn't find in the gap (2) count as at its edge. That passed our mark. For impurities of all sorts it missed our pass mark in Ge, since it lacked over a fifth of the levels and it often mistook the change from one guest to another: 29 levels were 24% of the gap off on average, and mostly too high. The tests of the method as it's run here weren't blind: the calculation, and our rules for which values count, were refined after results on those cases had been seen, though nothing was fitted to them. Formation energies were checked only for 8 interstitial 3d metals in Si, and were 0.43 eV (16%) from measured ones on average, and mostly too low.", "formation_energies": "They are VASP's, all raised by 0.13 eV, which is our DFT code's difference from it on single points at a charge of −1, each with its own elements. That is because VASP's PAW files here are lighter."}, "values": {"host_band_gap_in_HSE06_eV": 0.84, "stable_charges": [0, -1], "transition_levels": [{"charges": "0/-1", "above_valence_band_eV": 0.1, "below_conduction_band_eV": 0.75}], "formation_energy_with_fermi_level_at_valence_band_top_eV": {"+4": 4.43, "+2": 4.14, "+1": 4.06, "0": 3.9, "-1": 4.0}, "formation_energy_with_fermi_level_in_mid_gap_eV": 3.57, "growth_for_these_energies": {"favours_the_defect": "most", "chemical_potentials_from_elements_at_0_K_eV": {"N": -1.03}, "in_equilibrium_with": ["N₂ gas at 1000 K and 1 bar"]}, "unpaired_electrons": {"0": 1, "-1": 0}}, "bader_charges": {"method": "Bader's partition of r²SCAN+rVV10's density in our DFT code, on VASP's structures and spins, in units of e. They are usually much smaller than formal charges.", "by_the_cell's_charge": {"0": {"guest": -1.36, "nearest_neighbours": [{"element": "Bi", "count": 2, "mean_charge": 1.02, "in_the_perfect_crystal": 0.74}, {"element": "Te", "count": 1, "mean_charge": 0.44, "in_the_perfect_crystal": -0.42}]}, "−1": {"guest": -1.34, "nearest_neighbours": [{"element": "Bi", "count": 3, "mean_charge": 0.92, "in_the_perfect_crystal": 0.75}, {"element": "Te", "count": 1, "mean_charge": 0.02, "in_the_perfect_crystal": -0.66}]}}}, "second_code": {"method": "Our DFT code repeated the stable states in r²SCAN+rVV10 as single points on VASP's structures and spins, with its own PAW files and its own energies of the elements. It then searched each for a lower electronic state, with the spin free and the atoms held. The structures, the band edges, any change in a larger supercell and any hydrogen-like estimate are taken from the first calculation, so those aren't checked.", "levels_above_valence_band": {"(0/−1)": {"VASP_eV": 0.1, "dft_eV": 0.12, "difference_as_percent_of_the_gap": 2.3}}, "formation_energy_from_the_elements_in_mid_gap": {"VASP_eV": 2.42, "dft_eV": 2.54, "difference_as_percent": 5.3}, "search_by_charge": {"0": "It found no state more than 0.05 eV lower.", "−1": "It found no state more than 0.05 eV lower."}}, "g0w0": {"method": "Our DFT code ran G₀W₀ from r²SCAN, without spin–orbit coupling, on the host's own cell, with a k-mesh of 7×7×3, and on the defect's closed shells, with the supercell's 50 sites and one k-point. A closed shell's quasiparticle gives the level with the atoms held, and our own code corrects that for the cell's size, taking its charge as a point. VASP's energy of the relaxation that follows is added where an electron leaves, and subtracted where one arrives. A level that takes several electrons at once is the mean of its steps. These levels weren't converged in the cell's size or checked against measurements, and a d or f level can depend strongly on the functional from which G₀W₀ starts.", "host's_gap_eV": 0.81, "levels": {"(0/−1)": {"r²SCAN+rVV10's_level_as_percent_of_HSE06's_gap": 11, "G₀W₀'s_level_above_its_valence_band_eV": 0.01, "as_percent_of_its_gap": 1, "steps": [{"from_charge": -1, "to_charge": 0, "G₀W₀'s_level_with_the_atoms_held_eV": -0.14, "r²SCAN+rVV10's_relaxation_energy_eV": 0.21, "change_in_a_larger_supercell_eV": -0.06}]}}}}, "HSE06": {"method": {"name": "HSE06 supercell at one k-point, with the atoms relaxed from where r²SCAN+rVV10 left them after a search in PBEsol, and corrected for its size, with r²SCAN+rVV10's changes of energy in a larger supercell of 95 atoms at four k-points", "program": "Our DFT code, after the semilocal runs in VASP 6.6.1, with our own scripts for the search, the relaxations and the size correction", "known_error": "As it's run here, against 9 measured levels of interstitials (all in Si or Ge), this method was 0.13 eV off on average, or 12% of the gap (28% at worst), where guessing mid-gap is 26% off. Any that it didn't find in the gap (2) count as at its edge. That missed our pass mark, since it lacked over a fifth of the levels. It gave no value for 1 more. For impurities of all sorts it missed our pass mark in Ge, since it lacked over a fifth of the levels and it often mistook the change from one guest to another: 30 levels were 24% of the gap off on average, and mostly too high. The tests of the method as it's run here weren't blind: the calculation, and our rules for which values count, were refined after results on those cases had been seen, though nothing was fitted to them."}, "values": {"host_band_gap_eV": 0.86, "stable_charges": [0, -1], "further_charges_may_be_stable": true, "transition_levels": [{"charges": "0/-1", "above_valence_band_eV": 0.1, "below_conduction_band_eV": 0.76}]}}, "DD-RSH-CAM": {"method": {"name": "DD-RSH-CAM supercell at one k-point, with the atoms relaxed from where r²SCAN+rVV10 left them after a search in PBEsol, and corrected for its size, with r²SCAN+rVV10's changes of energy in a larger supercell of 95 atoms at four k-points", "program": "Our DFT code, after the semilocal runs in VASP 6.6.1, with our own scripts for the search, the relaxations and the size correction", "known_error": "As it's run here, against 9 measured levels of interstitials (all in Si or Ge), this method was 0.23 eV off on average, or 20% of the gap (54% at worst), and mostly too high, where guessing mid-gap is 26% off. Any that it didn't find in the gap (2) count as at its edge. That missed our pass mark, since it lacked over a fifth of the levels. It gave no value for 1 more. For impurities of all sorts it missed our pass mark in Ge, since it lacked over a fifth of the levels and it often mistook the change from one guest to another: 30 levels were 23% of the gap off on average, and mostly too high. The tests of the method as it's run here weren't blind: the calculation, and our rules for which values count, were refined after results on those cases had been seen, though nothing was fitted to them."}, "values": {"host_band_gap_eV": 0.7, "stable_charges": [0, -1], "transition_levels": [{"charges": "0/-1", "above_valence_band_eV": 0.01, "below_conduction_band_eV": 0.68}]}}}, "formation_energy_from_the_elements_in_mid_gap": {"about": "The guest comes from its element at 0 K, and any atom that it replaces returns to its own, so no compound limits their chemical potentials. The Fermi level is in the middle of HSE06's gap, and each method has its own lowest charge there. The elements have r²SCAN's structures and magnetic orders in each method, but for weak moments and moves worth under 0.05 eV, and any change that r²SCAN found in a larger supercell is added in each. Unless it's noted otherwise, the r²SCAN and rev-vdW-DF2 values are VASP's, shifted by our DFT code's difference from it on single points in r²SCAN. The HSE06 value comes from the same code and supercells as its levels, with no dispersion forces. The rev-vdW-DF2 value comes from single points in VASP on r²SCAN's structures and spins, at each charge within 0.5 eV of the lowest in r²SCAN. HSE06's and rev-vdW-DF2's formation energies haven't been checked against measurements.", "r²SCAN+rVV10": {"program": "VASP, shifted towards our DFT code", "charge": -1, "energy_eV": 2.54}, "HSE06": {"program": "our DFT code", "charge": -1, "energy_eV": 2.92, "by_charge_with_fermi_level_at_valence_band_top_eV": {"0": 3.25, "−1": 3.35}}, "rev-vdW-DF2": {"program": "VASP, shifted towards our DFT code", "charge": -1, "energy_eV": 2.46}, "agreement": {"on_the_sign": "they agree", "spread_eV": 0.46, "spread_as_percent_of_the_mean_size": 17}}, "explaining_quantities": {"about": "These are for the first supercell, and the charges that came out stable, except those whose energy is only an estimate. Each functional relaxes from the last one's structure, and stops once it's predicted to gain under 8 meV more (16 in r²SCAN, after its first step), so distances may be a few hundredths of an Å off its own minimum, or still the last one's. One k-point can split bonds that should be equal, by as much as 6% for a soft centre in a narrow gap, and so a splitting of that size doesn't show a real distortion. A guest's move off its site may be false too. Orbitals are Kohn–Sham ones at the supercell's one k-point, which misses the band edges, and count from that functional's own valence-band top with no correction for the cell's charge, so they aren't transition levels. The nearest atoms needn't all be bonded.", "host_band_edges_on_r²SCAN+rVV10's_structure_with_the_mean_potentials_aligned": {"r²SCAN+rVV10": {"valence_band_top_eV": 0.0, "conduction_band_bottom_eV": 0.66}, "HSE06": {"valence_band_top_eV": -0.18, "conduction_band_bottom_eV": 0.66}}, "host_static_permittivity_in_r²SCAN_principal_values": [23.5, 102.9, 102.9], "r²SCAN+rVV10": {"moments_and_shares": "within VASP's atomic spheres", "by_charge": {"0": {"nearest_atoms_Å": {"Te": [2.0, 3.42], "Bi": [2.24, 2.26]}, "largest_move_of_a_host_atom_Å": 0.7, "the_cell's_moment_μB": 1, "moment_on_the_guest_μB": 0.1, "highest_filled_orbital": {"eV": -0.12, "percent_on_the_guest": 10}, "lowest_empty_orbital": {"eV": 0.27, "percent_on_the_guest": 10}}, "-1": {"nearest_atoms_Å": {"Te": [2.06], "Bi": [2.38, 2.38, 2.41]}, "largest_move_of_a_host_atom_Å": 0.59, "the_cell's_moment_μB": 0, "highest_filled_orbital": {"eV": -0.22, "percent_on_the_guest": 12}, "lowest_empty_orbital": {"eV": 1.09, "percent_on_the_guest": 2}}}}, "HSE06": {"moments_and_shares": "Hirshfeld's and Voronoi's, in our DFT code", "by_charge": {"+3": {"is_settled": false, "nearest_atoms_Å": {"Te": [2.0, 2.04, 3.5], "Bi": [2.28]}, "largest_move_of_a_host_atom_Å": 1.17, "the_cell's_moment_μB": 0, "highest_filled_orbital": {"eV": -0.26, "percent_on_the_guest": 8}, "lowest_empty_orbital": {"eV": 0.67, "percent_on_the_guest": 3}}, "0": {"nearest_atoms_Å": {"Te": [1.98, 3.43], "Bi": [2.24, 2.26]}, "largest_move_of_a_host_atom_Å": 0.71, "the_cell's_moment_μB": 1, "moment_on_the_guest_μB": 0.13, "highest_filled_orbital": {"eV": -0.14, "percent_on_the_guest": 8}, "lowest_empty_orbital": {"eV": 0.56, "percent_on_the_guest": 10}}, "-1": {"nearest_atoms_Å": {"Te": [2.06], "Bi": [2.37, 2.37, 2.4]}, "largest_move_of_a_host_atom_Å": 0.59, "the_cell's_moment_μB": 0, "highest_filled_orbital": {"eV": -0.23, "percent_on_the_guest": 7}, "lowest_empty_orbital": {"eV": 1.38, "percent_on_the_guest": 2}}}}, "DD-RSH-CAM": {"moments_and_shares": "Hirshfeld's and Voronoi's, in our DFT code", "by_charge": {"0": {"nearest_atoms_Å": {"Te": [1.99, 3.42], "Bi": [2.23, 2.25]}, "largest_move_of_a_host_atom_Å": 0.69, "the_cell's_moment_μB": 1, "moment_on_the_guest_μB": 0.14, "highest_filled_orbital": {"eV": -0.16, "percent_on_the_guest": 8}, "lowest_empty_orbital": {"eV": 0.4, "percent_on_the_guest": 10}}, "-1": {"nearest_atoms_Å": {"Te": [2.06], "Bi": [2.37, 2.37, 2.4]}, "largest_move_of_a_host_atom_Å": 0.58, "the_cell's_moment_μB": 0, "highest_filled_orbital": {"eV": -0.27, "percent_on_the_guest": 6}, "lowest_empty_orbital": {"eV": 1.19, "percent_on_the_guest": 3}}}}}, "structure": {"host": {"relaxed_in": "r²SCAN+rVV10", "relaxed_by": "our DFT code", "cell": {"a": 4.395, "c": 31.38}, "sites": [["Bi", "6c", 0, 0, 0.3984], ["Te", "3a", 0, 0, 0], ["Te", "6c", 0, 0, 0.2137]], "starting_structure": "a measured one from the Crystallography Open Database"}, "defect_in_r²SCAN+rVV10": {"supercell_vectors_Å": [[-10.987, 3.806, 0.0], [-2.197, 6.344, -10.46], [-2.197, -8.881, -10.46]], "the_16_nearest_atoms_from_the_guest_by_charge_Å": {"0": [["Te", 0.93, -0.84, -1.55], ["Bi", -1.47, -1.47, 0.85], ["Bi", 0.57, 2.01, 0.87], ["Te", -1.53, 0.92, 2.91], ["Bi", 2.96, -1.83, 0.52], ["Te", -3.67, -0.39, -1.0], ["Te", -1.47, 3.41, -1.0], ["Te", 2.91, 0.74, 2.74], ["Te", 0.73, -2.98, 2.76], ["Te", -1.43, 0.75, -3.83], ["Bi", -3.7, 2.13, 0.71], ["Te", -1.41, -4.12, -0.97], ["Te", 2.86, 3.28, -0.99], ["Bi", 0.72, -0.48, 4.86], ["Te", 2.91, 0.78, -3.95], ["Te", 0.72, -3.16, -3.95]], "-1": [["Te", 0.1, 0.08, 2.06], ["Bi", -1.96, 1.17, -0.69], ["Bi", 2.0, 1.12, -0.64], ["Bi", 0.01, -2.31, -0.69], ["Te", -2.2, -1.22, -2.5], ["Te", 2.3, -1.29, -2.42], ["Te", 0.09, 2.67, -2.44], ["Bi", -2.23, -1.29, 3.61], ["Te", -4.29, 0.03, 1.45], ["Te", -2.16, -3.72, 1.47], ["Te", 2.19, -3.71, 1.45], ["Bi", 2.37, -1.31, 3.66], ["Bi", 0.04, 2.7, 3.69], ["Te", -2.09, 3.79, 1.51], ["Te", 2.22, 3.81, 1.51], ["Te", 4.42, -0.02, 1.51]]}}}, "notes": {"on all the methods": ["Charges from +5 to −3 were calculated, in a supercell of 50 atoms whose images lie 11.6 Å apart. There, at one mean-value k-point, away from Γ, VASP relaxed 234 defect structures with PBEsol, and then, with r²SCAN+rVV10, the best at each charge that the defect held. A relaxation stops, often at its first step in the second functional, once it is predicted to gain under 4 meV more in the first or 8 meV in the second (16 after its first step), and that gain is counted. One that runs out of steps may have up to 50 meV left. The size correction (after Kumagai and Oba) uses a static permittivity of 23 to 103 by axis. Of the structures in PBEsol, 156 began from random places, at charges of +5, +4, +3, +2, +1, 0 and −1, and 20 of these came to no usable end. An earlier best structure at each such charge was also relaxed further in PBEsol, towards a tolerance of 0.2 meV. Where PBEsol left other forms near the best there, the lowest few were relaxed in r²SCAN+rVV10 too. Last, eleven in PBEsol began from the best structure of a nearby charge. That stage, with its finds carried to nearby charges, lowered the first supercell's own state by 0.28 eV at 0.", "Only its likeliest places and some random ones were calculated, so a lower one may have been missed.", "A guest that takes a host atom's site, and leaves that atom between the others, can count as this defect too, but the search often misses such forms. The values aren't compared with those of the two as separate defects, which may cost less.", "Only the nearest neighbours are listed, so longer bonds may be left out.", "Every value leaves out spin–orbit coupling, which in r²SCAN+rVV10 narrows the host's gap by 0.60 eV (88%).", "The host was relaxed with its symmetry kept. On a coarser k-mesh that both codes took, VASP's gap with the supercell's PAW files differs from our DFT code's in HSE06 by −0.060 eV (−7.1%), and in DD-RSH-CAM by −0.023 eV (−3.4%). The conduction-band bottom is set by our DFT code's gap, so depths below it from VASP's cells would change by as much against VASP's own.", "DD-RSH-CAM's share of exact exchange comes from the electronic permittivity in r²SCAN, and wasn't made self-consistent. Fitted to the screening in the random-phase approximation on r²SCAN's bands, its inverse range is 1.16 Å⁻¹.", "Spin–orbit coupling closes the host's gap in r²SCAN, or nearly does, and may invert its bands, so that gap's change may understate how far the edges move.", "The search can still miss a lower structure. In 91 settled defects of a random sample, twelve further random starting structures at each charge that they held lowered the least energy at some Fermi level by over 0.1 eV in 11, in r²SCAN's first supercell. The median of those falls was 0.4 eV (17% of the gap), and the largest 1.9 eV. Counting unstable charges too, 27 of 424 states fell by over 0.1 eV. This record's search had one more round than was tested there, and how often that still misses a structure wasn't measured.", "At a charge of 0, the search's last stage replaced its earlier state, for a gain of under 0.5 eV. That earlier state could still be the lower in a larger supercell or a hybrid.", "To scale any error here, 0.1 eV is 12% of this crystal's gap in HSE06. The tests and other runs of ours that the methods' notes cite mostly used earlier builds of the programs."], "on r²SCAN+rVV10": ["Aligned by the mean electrostatic potential, HSE06's valence-band top lies 0.18 eV below r²SCAN+rVV10's, and its conduction-band bottom level with r²SCAN+rVV10's, whose gap is 0.66 eV with the supercell's settings. Unless it is said below, a deep level stays put while those edges move, so its depth changes by that edge's shift.", "With r²SCAN+rVV10, VASP also relaxed the states that are stable or nearly so in a larger supercell, of 95 atoms whose images lie 15.2 Å apart, and corrected them likewise. That changed their energies by +0.07 eV at +2, +0.16 eV at +1, −0.12 eV at 0 and −0.18 eV at −1. In that cell they and the perfect crystal were last relaxed with four k-points in place of one, which by itself changed their energies by up to 0.14 eV, except that a state with a trapped or a widely spread carrier kept one, and takes that change from a state without it. The results include those changes, while the structures are the first cell's. Any other charge takes the change of the nearest one that was repeated. Counting from the valence-band top, the first cell alone gave (+1/0) at 0.12 eV; (0/−1) at 0.16 eV. A still larger cell might move the formation energy by up to as much again, either way.", "No positive state was found to be stable in the gap (though the crossing (+1/0) lies only 0.16 eV inside the valence band).", "At a charge of −1, it has 1 Te at 2.06 Å and 3 Bi at 2.38 to 2.41 Å. At a charge of 0, with one unpaired electron and 48% of the atoms' spin on one Te and one N, it has 1 Te at 2.00 Å and 2 Bi at 2.25 Å.", "At a charge of +1 it or the atoms near it can rearrange, but the best such structure that was found misses being stable by 0.16 eV where it comes nearest: it has 2 Te at 2.06 Å and 1 Bi at 2.23 Å.", "From its element at 0 K, whatever else that would form, it costs 1.03 eV less.", "These numbers aren't settled, and are only for information. With the Fermi level at the valence-band top, the formation energy came out at 5.07 eV at a charge of +5 and 4.32 eV at +3.", "N₂ is taken as no richer than at 1000 K and 1 bar, and all else is at 0 K.", "At a charge of +4 and +2, where it isn't stable, the last carriers may be the band's own, which only so small a cell holds near the defect.", "The chemical potentials rest on energies at 0 K in r²SCAN+rVV10, by our DFT code, of the elements, the host and any competing phases, each relaxed within its symmetry and searched for lower magnetic states in small cells. Those phases were picked from lists of known and predicted crystals by earlier calculations and learned potentials' estimates, so one may have been missed. Unmeasured cells that seem to be only the host with a little of the guest weren't counted."], "on HSE06": ["Our DFT code then relaxed the perfect cell and nine of the defect's structures in HSE06, on the same lattice but without dispersion forces. The perfect cell's atoms moved by up to 0.03 Å, which gained 0.03 eV, and the defect's structures were given the same moves beforehand. The valence-band top and the gap of 0.86 eV are HSE06's by our DFT code for the crystal's own cell, whose atoms were relaxed likewise, but on a k-mesh and with its symmetry kept. That widened the gap by 0.02 eV.", "A charge of +3 isn't counted, since its last carriers may belong to the host, and stay near the defect only in so small a cell. But it may be a real state of the defect.", "At each structure's end our DFT code searched for a lower electronic state, with the net spin free. The atoms were held in that search, so it can miss a state that is lower only once they have moved. For the states that count it found none more than 0.03 eV lower.", "With r²SCAN+rVV10, VASP also relaxed the states that are stable or nearly so in a larger supercell, of 95 atoms whose images lie 15.2 Å apart, and corrected them likewise. That changed their energies by +0.07 eV at +2, +0.16 eV at +1, −0.12 eV at 0 and −0.18 eV at −1. In that cell they and the perfect crystal were last relaxed with four k-points in place of one, which by itself changed their energies by up to 0.14 eV, except that a state with a trapped or a widely spread carrier kept one, and takes that change from a state without it. HSE06 wasn't run in that cell, and its energies at those charges are given the same changes. Any other charge takes the change of the nearest one that was repeated.", "As the Fermi level rises through the gap, the defect's charge seems to go from +3 to 0, then −1. (+3/0) isn't settled, and came out 0.06 eV above the valence-band top and 0.80 eV below the conduction-band bottom. It takes more than one electron at once, but there the charge +2 lies 0.07 eV higher and +1 lies 0.06 eV higher, so near that a negative U isn't shown. (0/−1) lies 0.10 eV above the valence-band top and 0.76 eV below the conduction-band bottom.", "Counting from the valence-band top, the study from r²SCAN+rVV10's energies, in HSE06's gap of 0.84 eV on r²SCAN's structure, has (0/−1) at 0.10 eV.", "At a charge of −1, it has 1 Te at 2.06 Å and 3 Bi at 2.37 to 2.40 Å. At a charge of 0, with one unpaired electron and 38% of the atoms' spin on one Te, it has 1 Te at 1.98 Å and 2 Bi at 2.25 Å, and one Te atom has moved 0.7 Å away from it. At a charge of +3, it has 2 Te at 2.00 to 2.04 Å and 1 Bi at 2.28 Å, and one Te atom has moved 1.2 Å towards it, and two Te have formed a bond of 2.76 Å.", "At a charge of +1 it can rearrange, but the best such structure that was found misses being stable by 0.06 eV where it comes nearest: it has 2 Te at 2.04 Å and 1 Bi at 2.22 Å.", "The defect's own relaxation in HSE06 gained 0.12 eV at +4, 0.11 eV at +3, 0.03 eV at +2, 0.03 eV at +1, 0.01 eV at 0, 0.01 eV at −1 and 0.04 eV at −3.", "That near the valence-band top, and at so high a charge, (+3/0) may not lie in the gap at all, given the error of the correction for the cell's size.", "These further numbers aren't settled. A state at a charge of +5 isn't counted, since in the hybrid even the atoms far from the defect moved a long way. If it is counted, then by HSE06's own states, at +5, +4, +3, +2, +1, 0, −1 and −3, the uncounted state at a charge of +5 misses being stable by 0.50 eV.", "The search can miss holes that are trapped on separate anions, and the hybrid was given a further start for them only where its notes say so, on one choice of atoms. So a state with several holes may lie lower than any here, by some tenths of an eV or more, which would move or add levels on the valence band's side."], "on DD-RSH-CAM": ["Our DFT code then relaxed the perfect cell and nine of the defect's structures in DD-RSH-CAM, on the same lattice but without dispersion forces. The perfect cell's atoms hardly moved. The valence-band top and the gap of 0.70 eV are DD-RSH-CAM's by our DFT code for the crystal's own cell, whose atoms were relaxed likewise, but on a k-mesh and with its symmetry kept. That hardly changed the gap. DD-RSH-CAM's share of exact exchange falls from 100% at short range to 4% at long range, which is the inverse of the crystal's electronic permittivity, and is half way between at 0.4 Å.", "At each structure's end our DFT code searched for a lower electronic state, with the net spin free. The atoms were held in that search, so it can miss a state that is lower only once they have moved. For the states that count it found none more than 0.03 eV lower.", "With r²SCAN+rVV10, VASP also relaxed the states that are stable or nearly so in a larger supercell, of 95 atoms whose images lie 15.2 Å apart, and corrected them likewise. That changed their energies by +0.07 eV at +2, +0.16 eV at +1, −0.12 eV at 0 and −0.18 eV at −1. In that cell they and the perfect crystal were last relaxed with four k-points in place of one, which by itself changed their energies by up to 0.14 eV, except that a state with a trapped or a widely spread carrier kept one, and takes that change from a state without it. DD-RSH-CAM wasn't run in that cell, and its energies at those charges are given the same changes. Any other charge takes the change of the nearest one that was repeated.", "As the Fermi level rises through the gap, the defect's charge goes from 0 to −1. (0/−1) lies 0.01 eV above the valence-band top and 0.68 eV below the conduction-band bottom. No positive state was found to be stable in the gap (though the crossing (+1/0) lies only 0.12 eV inside the valence band).", "Counting from the valence-band top, the study from r²SCAN+rVV10's energies, in HSE06's gap of 0.8 eV, has (0/−1) at 0.10 eV. That puts (0/−1) 0.75 eV below HSE06's conduction-band bottom.", "At a charge of −1, it has 1 Te at 2.06 Å and 3 Bi at 2.37 to 2.40 Å. At a charge of 0, with one unpaired electron and 49% of the atoms' spin on one Te and one N, it has 1 Te at 1.99 Å and 2 Bi at 2.24 Å.", "At a charge of +1 it can rearrange, but the best such structure that was found misses being stable by 0.12 eV where it comes nearest: it has 2 Te at 2.05 Å and 1 Bi at 2.21 Å.", "The defect's own relaxation in DD-RSH-CAM gained 0.06 eV at +5, 0.05 eV at +4, 0.05 eV at +3, 0.02 eV at +2, 0.02 eV at +1, 0.01 eV at 0, 0.01 eV at −1 and 0.03 eV at −3.", "The search can miss holes that are trapped on separate anions, and the hybrid was given a further start for them only where its notes say so, on one choice of atoms. So a state with several holes may lie lower than any here, by some tenths of an eV or more, which would move or add levels on the valence band's side."]}, "run_times": ["HSE06 single point, with a search for lower states, in our DFT code (50 atoms): 576 s on 8 vCPUs (AMD EPYC).", "HSE06 relaxation, with a search for lower states, in our DFT code, 10 runs (50 to 51 atoms): 616 to 2,650 s each on 8 vCPUs (AMD EPYC, Intel Xeon).", "HSE06 band edges of the host in our DFT code, 2 runs (5 atoms): 11 to 15 s each on 16 vCPUs (AMD EPYC).", "HSE06 relaxation of the host's own cell in our DFT code (5 atoms): 56 s on 8 vCPUs (Intel Xeon).", "DD-RSH-CAM single point, with a search for lower states, in our DFT code (50 atoms): 1,816 s on 8 vCPUs (Intel Xeon).", "DD-RSH-CAM relaxation, with a search for lower states, in our DFT code, 10 runs (50 to 51 atoms): 787 to 6,215 s each on 8 vCPUs (AMD EPYC, Intel Xeon).", "DD-RSH-CAM band edges of the host in our DFT code (5 atoms): 17 s on 16 vCPUs (AMD EPYC).", "DD-RSH-CAM relaxation of the host's own cell in our DFT code (5 atoms): 15 s on 8 vCPUs (AMD EPYC).", "HSE06 single point of a reference in our DFT code (2 atoms): 8 s on 8 vCPUs (AMD EPYC).", "r²SCAN+rVV10 single point, with a search for lower states, in our DFT code, 3 runs (50 to 51 atoms): 68 to 206 s each on 8 vCPUs (AMD EPYC).", "r²SCAN+rVV10 single point of a reference in our DFT code (2 atoms): 3 s on 8 vCPUs (AMD EPYC).", "G₀W₀ of the host in our DFT code (5 atoms): 56 s on 16 vCPUs (AMD EPYC).", "G₀W₀ of a doped supercell in our DFT code (51 atoms): 226 s on 16 vCPUs (Intel Xeon)."]}